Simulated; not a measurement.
{"film": "amorphous In–Ga–Zn oxide (In:Ga:Zn = 5:1:3)", "defect": "an oxygen vacancy", "method": "Plane-wave PAW DFT in VASP 6.6.1, with the potentials In_d, Ga_d_GW, Zn, O and H, at 450 eV, in a periodic amorphous cell of about 72 metal atoms, made self-consistent at the one k-point (¼, ¼, ¼). Each run begins with a rough one in PBEsol, which in a charged cell gives a BRMIX warning, as it starts from neutral atoms. Every run is a single point at a structure that r²SCAN relaxed in our DFT code, in a cell that a learned potential had quenched. A defect's structure is a minimum from a search about one site. It needn't be the lowest there, nor its charge the stable one. The cell has one defect for about 100 O, and a uniform background cancels any charge. Its O are matched to the perfect film's by the least movement, which also names any vacant site, and a distance from the defect is from the nearest of that site and its H. r²SCAN and LAK are meta-GGAs, and HSE06 is a screened hybrid. A shift is a core electron's binding energy, as XPS sees it, less its element's mean in the perfect cell. An initial-state shift has no hole, and is that of the depth of r²SCAN's 1s level, for the metals too. A shift with the hole comes from the cost in total energy of taking an electron from one atom's O 1s, In 3d, Ga 2p or Zn 2p shell and out of the cell, while the valence electrons relax, without spin, and the atoms and the other core electrons are held. That cost less the 1s level's depth is set against its mean over eight O, or two atoms of that metal, drawn at random from the perfect cell, and the difference is added to the initial-state shift. A defect's cell is aligned with the perfect one on the levels of the half of the atoms that lie furthest from the defect. The atoms described are any hydroxyl's O, the nearest metal to any H on metal and, where electrons are trapped, the nearby metal or pair of metals whose spheres gain most s electrons in r²SCAN. Beside an H, those must also match the metals that hold the electrons in our DFT code. If that leaves no O or no metal, the most changed one is added, which is that within 4 Å whose 1s level the defect moves most, up or down. In, Ga and Zn count as bonded to O within 2.65, 2.35 and 2.5 Å, and to H within 2.45, 2.2 and 2.25, and H to O within 1.3.", "film's_making": "The film is modelled by 6 cubic, periodic and stoichiometric cells of 168 atoms, with no surface and no hydrogen of their own. A learned potential cooled each from a melt, at 10 K/ps from 1,900 to 700 K, at no pressure. 2 more of this film's cells were dropped for beginning to crystallise. r²SCAN relaxed the cells to zero pressure, though a cube keeps a shear stress of about 1 GPa, and aged them: it put a vacancy (neutral, and +2) or a proton at each O, or a hydride beside each metal atom, relaxed, undid that and relaxed again, and kept any form that was over 0.04 eV lower with no O–O or metal–metal bond. A wider search can still find lower ones. A sputtered or ALD film isn't made so, and its structure may differ.", "known_errors": "An initial-state shift can have the wrong sign beside a defect: in our first 450 or so defects, r²SCAN's hole added 0.4 to 1.0 eV at a hydroxyl, and took 0.3 to 1.0 eV from a metal with trapped electrons, 0.2 ± 0.1 from a hydride's metal and 0.1 ± 0.2 from an O beside a vacancy. Beside a charged defect that was alone, with no free carriers, the shifts would be roughly 0.2 eV higher for each positive charge and lower for each negative one, which can be 100% of them, and that isn't added. The few drawn atoms leave the zero of the shifts with a hole unsure by about 0.04 eV, or 8% of a shift of 0.5 eV. In five defects' cells, a cutoff of 600 eV or four k-points moved r²SCAN's shifts by at most 0.01 eV, or 2% of their mean size. Between gases, such shifts were within about 5% of those of PySCF with all electrons, though each metal had only two or three gases. No larger cell was tried, and no second code has repeated a film.", "lab_check": "Against hydroxyls' measured O 1s shifts in eight crystalline hydroxides and oxyhydroxides, r²SCAN's were 14% (0.16 eV) off on average, mostly too small, which passes our bar of 25%. LAK's and HSE06's were 12% off. In amorphous InGaZnO₄, ZnGa₂O₄ and ZnAl₂O₄, seven separations of O 1s from a metal's line, less the same in that metal's own oxide, were 92% (0.23 eV) off in r²SCAN, which misses that bar, though the sources themselves scatter by 0.1 to 0.3 eV. The shifts of metal–metal bonds in GaSe and InSe had the right sign and were 33% too small, but are too few for a test. No shift at a vacancy or a hydride was checked.", "series": "XPS shifts: oxygen vacancies in amorphous In–Ga–Zn oxide (In:Ga:Zn = 5:1:3)", "cell": {"name": "cell 3, site 164", "atoms_with_no_defect": "In40 Ga8 Zn24 O96", "side_Å": 12.96, "film's_density_g/cm³": 6.31}, "charge": "+2", "metals_about_the_vacant_site_in_the_perfect_film": "In3Ga", "atoms_within_4_Å_of_the_defect_or_described_below,_by_their_numbers_in_this_cell,_xyz_in_Å": "the vacant site: 0.00 0.00 0.00; In 17: -1.67 -1.11 -1.14; In 5: 0.63 -1.58 1.58; O 165: -0.43 0.08 -2.45; Ga 45: 1.27 0.80 -2.00; O 131: -2.50 0.56 -0.15; O 72: -1.28 -0.86 2.06; In 21: -1.56 1.21 1.69; O 132: -0.56 -2.55 -0.04; O 123: 2.22 1.31 -0.49; O 90: 1.93 0.10 1.89; O 140: -0.13 2.58 1.01; O 100: 2.25 -0.90 -1.87; O 146: 2.25 -2.34 0.54; In 39: 3.33 -0.42 0.07; O 129: 0.34 2.56 -2.21; In 10: 1.98 2.58 1.05; Zn 62: -0.20 3.68 -0.76; Zn 69: -1.48 1.90 -2.96; O 111: -3.23 -2.11 0.24; Zn 53: 2.24 -2.83 -1.41; In 12: -1.98 -3.01 1.73", "about_this_form": ["A wider search in r²SCAN has since found a lower form at this site and charge."], "atoms": [{"line": "O 1s of atom 165", "is": "the most changed O within 4 Å", "neighbours_(and_how_many_O_each_metal_has)": "Ga at 1.90 Å (5 O), Zn at 2.16 Å (4 O), In at 2.16 Å (5 O), Zn at 2.17 Å (5 O)", "from_the_defect_Å": 2.49, "in_the_perfect_film": "Ga at 1.93 Å (5 O), Zn at 2.04 Å (4 O), Zn at 2.08 Å (5 O), In at 2.21 Å (6 O)", "moved_from_there_Å": 0.19, "initial-state_shift_in_r²SCAN_eV": 0.34, "of_which_the_change_from_the_perfect_film_eV": 0.43, "shift_with_the_hole_eV": {"r²SCAN": 0.23, "LAK": 0.23, "HSE06": 0.24}}, {"line": "In 3d of atom 5", "is": "the most changed metal within 4 Å", "neighbours": "O at 2.07, 2.10, 2.15, 2.15 and 2.23 Å; nearest metal Zn at 2.94 Å", "from_the_defect_Å": 2.32, "in_the_perfect_film": "O at 2.09, 2.16, 2.20, 2.22, 2.22 and 2.23 Å; nearest metal In at 2.99 Å", "moved_from_there_Å": 0.18, "initial-state_shift_in_r²SCAN_eV": 0.32, "of_which_the_change_from_the_perfect_film_eV": 0.39, "shift_with_the_hole_eV": {"r²SCAN": 0.25, "LAK": 0.26, "HSE06": 0.29}}], "other_atoms_within_4_Å": {"columns": "the atom (and its neighbours), its distance from the defect in Å, its initial-state shift in r²SCAN, and the change in that from the perfect film, in eV", "rows": ["In 17 (5 O, was 6 O) 2.31 0.49 0.26", "Ga 45 (5 O) 2.50 0.25 0.19", "O 131 (In3Zn) 2.56 0.03 0.22", "O 72 (In3Zn) 2.57 0.18 0.25", "In 21 (6 O, was 5 O) 2.60 0.29 0.14", "O 132 (In3Zn) 2.61 0.27 0.43", "O 123 (In2Ga) 2.62 -0.30 -0.01", "O 90 (In3Ga, was In2Ga) 2.70 0.22 0.27", "O 140 (In2Zn2) 2.77 0.29 0.28", "O 100 (In2GaZn) 3.06 -0.09 -0.12", "O 146 (In2Zn2) 3.29 -0.03 0.16", "In 39 (6 O) 3.36 0.07 0.00", "O 129 (InGaZn2) 3.40 0.31 -0.08", "In 10 (5 O) 3.42 0.07 0.15", "Zn 62 (4 O) 3.76 0.28 0.04", "Zn 69 (5 O) 3.82 -0.05 0.08", "O 111 (In4) 3.86 0.36 0.26", "Zn 53 (4 O) 3.88 -0.08 -0.10", "In 12 (6 O) 4.00 0.15 0.25"]}, "initial-state_shifts_in_r²SCAN_of_the_cell's_95_O": {"mean_change_from_the_perfect_film_of_the_11_within_4_Å_eV": 0.19, "greatest_eV": {"here": 0.77, "at_the_same_sites_in_the_perfect_film": 0.79}, "number_over_+0.8_eV": {"here": 0, "at_the_same_sites_in_the_perfect_film": 0}}, "rough_addition_to_the_shifts_beside_the_defect_if_it_were_alone,_with_no_background_or_free_carriers,_as_a_point_charge_in_the_film's_calculated_static_permittivity_eV": 0.36, "mean_seconds_for_one_hole_on_16_vCPUs,_with_the_last_two_starting_from_r²SCAN's_orbitals": {"the start in PBEsol": 303, "r²SCAN": 488, "LAK": 622, "HSE06": 2997}, "run_times": ["r²SCAN ground state, with core levels and field gradients, in VASP, 2 runs (167 to 168 atoms): 543 to 741 s each on 16 vCPUs (AMD EPYC, Intel Xeon).", "single points with a core hole in r²SCAN, then LAK, then HSE06, in VASP, 2 runs (167 atoms): 3,972 to 4,852 s each on 16 vCPUs (AMD EPYC).", "LAK ground state, with core levels and field gradients, in VASP (167 atoms): 938 s on 16 vCPUs (Intel Xeon).", "HSE06 ground state, with core levels and field gradients, in VASP (167 atoms): 2,310 s on 16 vCPUs (AMD EPYC)."]}